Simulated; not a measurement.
{"formula": "HgCdS2", "space_group": "P2_1/m", "property": "effective masses", "method": {"name": "r²SCAN+rVV10 without spin–orbit coupling or phonons, as the bare bands' conductivity masses, averaged over each edge's carriers at 300 K", "program": "The DFT code and BoltzTraP2 26.3.1", "known_error": "In our tests against HSE06 with spin–orbit coupling, r²SCAN's mean masses were 8% off for the electrons of 12 semiconductors and 13% off for the holes of nine, which were mostly too light."}, "notes": ["The layers lie in the ab plane.", "A carrier's mass is the harmonic mean over directions.", "The distance to the next band is the least at one k-point, among the states within 0.1 eV of the edge.", "The remaining notes are on the crystal's structure and ground state.", "Without spin–orbit coupling, a narrow gap in r²SCAN+rVV10 of a compound of Sb, Te, Hg or Tl can be too wide as well as too narrow."], "caution": "The crystal's structure or ground state is in some doubt; see the notes after the results.", "structure": {"cell": {"a": 6.265, "b": 3.986, "c": 7.784, "beta": 94.04}, "sites": [["Hg", "2e", -0.0606, 0.25, 0.2155], ["Cd", "2e", 0.5455, 0.25, 0.7134], ["S", "2e", 0.2573, 0.25, 0.9148], ["S", "2e", 0.2679, 0.25, 0.406]], "relaxed_in": "r²SCAN+rVV10", "starting_structure": "a calculated one from the Alexandria database"}, "values": {"electron_mass_mₑ": 0.2, "electron_masses_by_direction_mₑ": {"along b": 0.13, "at 17° from the normal to the bc plane": 0.19, "at 17° from c": 0.46}, "electron_mass_within_layers_mₑ": 0.16, "electron_density_of_states_mass_mₑ": 0.22, "effective_density_of_conduction_states_at_300_K_per_cm3": 2.6e+18, "conduction_bottom_at": "Γ", "distance_to_the_next_conduction_band_eV": 1.4, "hole_mass_mₑ": 0.41, "hole_masses_by_direction_mₑ": {"along b": 0.17, "at 6° from the normal to the bc plane": 0.79, "at 6° from c": 9.9}, "hole_mass_within_layers_mₑ": 0.28, "hole_density_of_states_mass_mₑ": 0.98, "effective_density_of_valence_states_at_300_K_per_cm3": 2.4e+19, "valence_top_at": "Γ", "distance_to_the_next_valence_band_eV": 0.05}, "ground_state": {"method": "r²SCAN+rVV10", "program": "dft", "energy_above_hull_meV_per_atom": 104, "magnetic_order": "none"}, "notes_on_the_results": {"notes": ["The remaining notes are on the crystal's structure and ground state.", "The crystal's relaxation moved far from the starting structure.", "Another structure of this formula, one built by analogy in space group P-4m2, lies 78 meV per atom below the crystal."]}, "run_times": {"this_property": ["r²SCAN+rVV10 single point with band energies, 5 runs (8 atoms, 120 k-points): from 6 s (bands at 84 k-points) to 13 s (bands at 320 k-points) on 16 vCPUs (AMD EPYC), summing to 44 s.", "r²SCAN+rVV10 single point with band energies (8 atoms, 120 k-points, bands at 36 k-points): 14 s on 4 vCPUs (AMD EPYC).", "BoltzTraP2, band interpolation and Boltzmann transport (8 atoms, 3 bands, 506 irreducible k-points): 24 s on 4 vCPUs (AMD EPYC).", "Together these used 14 vCPU-minutes."]}}